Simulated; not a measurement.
{"formula": "V5Pd4Pt", "space_group": "P4/mmm", "property": "magnetic moments under pressure", "method": {"name": "r²SCAN, from cells of slightly less and more volume with the shape and atoms relaxed, at 0 K", "program": "dft", "known_error": "In our tests of r²SCAN on three strongly magnetic metals, the net moment's fall with pressure was within 12% of the measured one in two of them, but three times too small in YFe₂, and in 29 crystals whose d ln m/d ln V was 1 or more, another meta-GGA found no magnetic order in half, and typically differed by a factor of two in the rest."}, "notes": ["r²SCAN can give V, Cr or Mn moments that are too large, or that the real metal lacks, and may then make it far too soft. In one test, on ten metals in which a third or more of the atoms were of those elements and had at least 1 μB, three bulk moduli were 24 to 43% below the measured ones, and the rest within 18%.", "The values leave out spin–orbit coupling.", "The remaining notes are on the crystal's structure and ground state.", "r²SCAN can give a metal moments that are too large, or that the real one lacks, and can choose the wrong order."], "values": {"log_moment_slope_with_log_volume": 4.02, "hydrostatic_bulk_modulus_GPa": 168}, "structure": {"cell": {"a": 2.714, "c": 19.331}, "sites": [["V", "1a", 0, 0, 0], ["V", "2g", 0, 0, 0.1998], ["V", "2g", 0, 0, 0.4001], ["Pd", "2h", 0.5, 0.5, 0.1], ["Pd", "2h", 0.5, 0.5, 0.3], ["Pt", "1d", 0.5, 0.5, 0.5]], "relaxed_in": "r²SCAN", "starting_structure": "a calculated one from the Alexandria database"}, "ground_state": {"method": "r²SCAN", "program": "dft", "energy_above_hull_meV_per_atom": 81, "magnetic_order": "antiferromagnetic"}, "notes_on_the_results": {"notes": ["With 2% less and more volume (steps of 0.02 in ln V), and the shape and atoms relaxed, in the same magnetic order, the pressure changes by +3.57 and −3.16 GPa, which is a bulk modulus of 168 GPa. Each 1% of volume changes a by 0.42% and c by 0.16%.", "The integral of the spin density's size, which is 0.76 μB per atom, changes by −8.22% when squeezed and by +7.86% when stretched, so d ln m/d ln V is 4.02."]}, "run_times": {"this_property": ["r²SCAN relaxation in a fixed cell, 5 runs (20 atoms, 324 k-points, spin-polarised): from 43 s (1 step) to 1.7 min (3 steps) on 16 vCPUs (Intel Xeon), summing to 4.9 min."]}}